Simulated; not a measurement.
{"formula": "Cs2La10Co2I17", "space_group": "C2/m", "property": "relaxed structure and formation energy", "method": {"name": "r²SCAN+rVV10", "program": "our DFT code", "known_error": "On compounds with a large volume per atom in our tests, it missed measured formation enthalpies by 0.06 eV per atom and volumes by 1.7% on average. Its competing phases and elements may have used any of our builds. Put on one zero, their energies agreed within 0.13 meV per atom in nine of ten, but about one magnetic run in fifty ended in another state."}, "notes": ["The values with spin–orbit coupling rest on a further run, with no atom moved and the spins started along c. All the others leave it out. In our tests on six compounds, our DFT code and VASP differed by 0.01 eV per atom on average in the coupling's effect on the formation energy.", "The hull is built from a list of measured and predicted phases of these elements, in the same method. Most of those were relaxed by a learned potential and then loosely by DFT, which in a few left the potential's cell as it was.", "In our tests the cohesive energies of 22 transition metals missed by 0.4 eV per atom on average, and a compound carries its elements' errors in proportion.", "A label such as La1 counts that element's sites, in the structure's order.", "Our list of phases has no other structure of this formula, so none was compared.", "Its gap is called direct or indirect in the zone of the magnetic cell, which is twice as large as the crystal's primitive cell and folds its bands.", "r²SCAN+rVV10 can choose the wrong magnetic order, or give one to a crystal that really has none."], "caution": "Some of these results are doubtful; see the notes after them.", "values": {"formation_energy_eV_per_atom": -1.476, "energy_above_hull_meV_per_atom": 0, "cohesive_energy_eV_per_atom": 4.01, "band_gap_eV": 0.13, "gap_is_direct": false, "least_direct_gap_eV": 0.23, "density_g_per_cm3": 5.1, "volume_Å3_per_atom": 41.31, "magnetic_order": "antiferromagnetic", "kind_of_order_is_decided_in_this_method": true, "net_moment_μB_per_formula_unit": 0.0, "formation_energy_with_spin_orbit_eV_per_atom": -1.463, "band_gap_with_spin_orbit_eV": 0.13, "dimensions_of_bonding": 3, "is_polar": false, "nearest_neighbours_Å": {"La–Co": 2.36, "La–I": 3.17, "Cs–I": 4.08}, "neighbours": {"Cs": "12 I at 4.08 to 4.54 Å [CsI₁₂ cuboctahedron]", "La1": "2 Co at 2.63 and 3.14 Å, 4 I (2 at 3.40 and 2 at 3.47 Å) and 4 La (1 at 3.63, 1 at 3.86 and 2 at 3.88 Å)", "La2": "1 Co at 2.36 Å, 5 I at 3.25 to 3.43 Å and 3 La (1 at 3.84 and 2 at 3.85 Å)", "La3 and La4": "1 Co at 2.79 to 2.96 Å, 5 I at 3.17 to 3.41 Å and 2 La at 3.84 to 3.88 Å", "Co": "6 La at 2.36 to 3.14 Å [octahedron, uneven bonds, angles 77 to 96°]", "I1": "4 La (2 at 3.25 and 2 at 3.47 Å)", "I2": "3 La (1 at 3.17, 1 at 3.43 and 1 at 3.47 Å) and 2 Cs at 4.49 Å", "I3": "3 La (1 at 3.26, 1 at 3.32 and 1 at 3.41 Å) and 2 Cs at 4.31 Å", "I4 and I5": "3 La at 3.25 to 3.40 Å and 1 Cs at 4.08 to 4.32 Å", "I6": "2 La at 3.18 and 3.28 Å (73° apart) and 2 Cs at 4.14 and 4.54 Å"}, "lowest_mixture_of_other_formulas": [{"formula": "Cs4La6CoI13", "space_group": "C2/m", "share_of_atoms": 0.387, "formation_energy_eV_per_atom": -1.562, "structure_is_by_analogy": true}, {"formula": "LaI2", "space_group": "P6_3/mmc", "share_of_atoms": 0.339, "formation_energy_eV_per_atom": -1.654, "structure_is_by_analogy": true}, {"formula": "La3CoI3", "space_group": "P2_1/m", "share_of_atoms": 0.263, "formation_energy_eV_per_atom": -1.146, "structure_is_from": "Alexandria"}, {"formula": "Co", "share_of_atoms": 0.011}], "energy_above_that_mixture_meV_per_atom": -9}, "structure": {"cell": {"a": 13.892, "b": 19.122, "c": 9.675, "beta": 94.78}, "sites": [["Cs", "4g", 0, 0.3303, 0], ["La", "4i", 0.0722, 0, 0.665], ["La", "4i", 0.2005, 0, 0.1994], ["La", "4i", 0.3349, 0, 0.5629], ["La", "8j", 0.1393, 0.1545, 0.431], ["Co", "4i", 0.1502, 0, 0.4262], ["I", "2a", 0, 0, 0], ["I", "4i", 0.2863, 0, 0.8776], ["I", "4i", 0.4382, 0, 0.2724], ["I", "8j", 0.0724, 0.1735, 0.7423], ["I", "8j", 0.1393, 0.3313, 0.4165], ["I", "8j", 0.2257, 0.1677, 0.1379]], "relaxed_in": "r²SCAN+rVV10", "before_relaxation": {"source": "a calculated one from the Open Quantum Materials Database", "space_group": "C2/m", "cell": {"a": 13.998, "b": 19.3, "c": 9.898, "beta": 94.84}, "sites": [["Cs", "4g", 0, 0.3272, 0], ["La", "4i", 0.0693, 0, 0.6659], ["La", "4i", 0.201, 0, 0.1958], ["La", "4i", 0.3334, 0, 0.5618], ["La", "8j", 0.1422, 0.1527, 0.4288], ["Co", "4i", 0.1466, 0, 0.4282], ["I", "2a", 0, 0, 0], ["I", "4i", 0.2841, 0, 0.8729], ["I", "4i", 0.4369, 0, 0.2775], ["I", "8j", 0.0712, 0.1727, 0.7309], ["I", "8j", 0.1417, 0.3311, 0.4177], ["I", "8j", 0.2209, 0.1663, 0.1366]]}}, "notes_on_the_results": {"notes": ["DFT reaches this structure both by itself and after a learned potential has taken the relaxation's first steps. No distortion of lower symmetry was looked for, except any that an order of spins or orbitals brings, so the crystal may be unstable against one.", "Through its 4 to 5 I, each La shares edges with 1 to 2 La, and corners with 5 to 8 La (La–I–La 71 to 180°). That count leaves out Cs and Co.", "The formation energy is relative to bcc Cs, double hcp La, ferromagnetic fcc Co (lower in r²SCAN+rVV10 than its usual form) and solid I₂.", "The LaI₂ in the mixture lies 9 meV per atom below a measured form, which is in space group I4/mmm (COD 1529708).", "Spin–orbit coupling changes the gap by at most a third, and on average narrows the direct gaps by under a third of the least one, so the bands are taken not to be inverted by it. Its band edges weren't searched for again with spin–orbit coupling, so its gap with that may be too wide.", "In r²SCAN+rVV10, a gap as narrow as this crystal's is often half the real one, or less."]}, "run_times": {"relaxation_and_ground_state": ["The learned potential PET-OMat, first guess at the structure, which DFT may not use (31 atoms): 15 s on 4 vCPUs (AMD EPYC).", "Our DFT code, r²SCAN+rVV10 single point, 26 runs: from 13 s (31 atoms, 24 k-points, light settings) to 4.7 min (62 atoms, 12 k-points, spin-polarised, light settings) on 16 vCPUs, summing to 43 min.", "Our DFT code, r²SCAN+rVV10 relaxation, 6 runs (spin-polarised): from 57 s (31 atoms, 12 k-points, 7 steps) to 14 min (62 atoms, 48 k-points, 5 steps) on 16 vCPUs, summing to 44 min.", "Our DFT code, r²SCAN+rVV10 single point (31 atoms, 24 k-points, spin-polarised, light settings): 14 min on 16 vCPUs (Intel Xeon).", "Our DFT code, r²SCAN+rVV10 single point with band energies, 3 runs (62 atoms, spin-polarised): from 3.5 min (9 k-points, bands at 11 k-points) to 9.8 min (48 k-points, bands at 28 k-points) on 16 vCPUs (Intel Xeon), summing to 20 min.", "Our DFT code, r²SCAN+rVV10+SOC single point with band energies (62 atoms, 9 k-points, bands at 11 k-points): 21 min on 16 vCPUs (Intel Xeon).", "Together these used 38 vCPU-hours."]}}